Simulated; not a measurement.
{"material": "amorphous SiO₂/largely crystalline HfO₂ with an oxide layer of 75% Y and 25% Tl", "family": "dipole layers between amorphous silica and largely crystalline hafnia", "design": {"dopant": "Tl", "codopant": "Y", "share": 75}, "added_cations_1e14_per_cm2": {"Tl": 1.81, "Y": 5.44}, "method": "Learned potentials made this structure. NEP89 quenched the two films, and PET-MAD relaxed them, and then, with every mass set to 25 u, melted the middle of the stack at 5000 K, held it at 3200 K for 4.5 ps, cooled it to 1400 K in 9 ps and then to 100 K, and relaxed it. r²SCAN at 500 eV (PAW, Γ point, dipole correction) then relaxed it for up to 12 steps, towards 0.12 eV/Å. Atoms tagged 0 stayed where the potentials put them, and those tagged 2 moved as one body. The undoped stacks' and crystalline oxides' values were calculated beforehand in the DFT code, with the same PAW files. A threshold shift is the vacuum step of a blank, which is the same stack with a layer of HfO₂, less this stack's.", "check_against_measurements": "This method missed its check: for six elements, differences between mean shifts were 0.32 V off, where 0.25 was allowed and predicting no change gives 0.44. That supports a large change's direction, and not its size. The other quantities are unchecked. No measured shift was compared for Tl. Measured with Y alone, in other stacks: −0.14 V for 0.1 nm of its oxide, and −0.22 V for 0.7 nm (Zheng et al., IEEE Transactions on Electron Devices, 2022).", "limits": "There is no silicon channel, gate metal or fixed charge, and the layer was put at the interface by hand. The potentials have no explicit long-range electrostatics. PET-MAD's energies favour large dipoles more than r²SCAN's do, so it probably exaggerates differences between layers. The slab's free faces can set its gap. The melt's height is fixed by an assumed volume for each oxide, which the added thickness mostly repeats.", "note": "This is one small glass. Its step scatters from glass to glass by 0.6 to 1.2 V, depending on the layer, so only the mean of many is a prediction. A state's shares are as the DFT code divides it among the atoms, and another division would give other shares.", "zero_of_the_shifts": "The blank only adds HfO₂ to HfO₂, which should shift nothing, yet its vacuum step lies 0.26 ± 0.05 V from that of the stack with no layer, for an unknown cause. So the zero of these shifts is unsure by about that much, and those from the blank were mostly more negative than the measured ones.", "threshold_shift_of_all_cells_V": {"mean": -0.614, "standard_error": 0.071, "cells": 126, "mean_from_the_stack_with_no_layer": -0.345}, "r2SCAN": {"vacuum_step_hafnia_less_silica_eV": -1.688, "slab_gap_eV": 4.11, "highest_filled_state_shares": {"O": 0.91, "Si": 0.01, "Hf": 0.02, "Tl": 0.05, "Y": 0.01}, "lowest_empty_state_shares": {"O": 0.44, "Si": 0.0, "Hf": 0.56, "Tl": 0.0, "Y": 0.0}, "threshold_shift_V": 0.07, "largest_force_left_eV_per_angstrom": 0.09, "dopants": {"Tl": {"effective_coordination_number": 3.83, "oxygen_bond_angstrom": 2.78, "share_of_its_oxygens_on_Si": 0.67, "share_of_its_oxygens_on_Hf": 0.56}, "Y": {"effective_coordination_number": 5.13, "oxygen_bond_angstrom": 2.261, "share_of_its_oxygens_on_Si": 0.42, "share_of_its_oxygens_on_Hf": 0.65}}, "Si_O_Si_bridges": 41, "oxygens_on_one_Si": 14, "O_O_bonds": 0}, "structure_from_the_learned_potentials": {"cell_angstrom": [10.5, 10.5, 29.0], "elements": "O O O O Si O Si O O O O O Si O O Si Si Si O Si Si O O O Si O Si O O Si O O O Si O O O O O Si Si O O Si O O O O O Si Si O O O O O O Si Si O Si O O O Si Si O O Si O O Si O O Hf Hf O O O O O O O O O Hf Hf O Hf O Hf Hf Hf Hf O O Hf O Hf O O O O O O O O Hf Hf O Hf Hf Hf O O O Hf O O O O O O Hf O Hf O O O O O O Hf Hf O O O Hf O O O O Hf Hf O Tl Y O O O Y O Y Tl O O Y O Y Y O O", "tags": "101100001101111010111001000011101101111100010001011101000000111001010010112112121122211212111222212212111212222211222221211211111212212111122212111111111111111111", "positions_angstrom": [[3.422, 8.239, 10.237], [8.443, 6.073, 7.706], [0.661, 9.423, 15.171], [5.901, 9.947, 12.101], [9.724, 2.888, 8.188], [2.887, 0.908, 7.892], [4.263, 3.494, 6.86], [10.034, 6.24, 5.697], [1.024, 9.269, 9.788], [1.312, 1.899, 12.877], [4.219, 4.968, 6.193], [10.182, 6.496, 10.073], [3.516, 1.773, 9.19], [5.131, 6.222, 10.183], [2.371, 5.87, 10.224], [7.697, 0.242, 5.718], [1.438, 1.142, 11.481], [8.454, 5.959, 6.073], [7.403, 1.247, 11.031], [3.376, 4.37, 15.678], [6.55, 6.128, 11.021], [3.634, 6.554, 8.055], [2.22, 6.694, 5.891], [10.313, 0.706, 11.238], [1.938, 1.7, 6.806], [7.77, 4.581, 5.483], [6.352, 8.117, 5.977], [4.83, 7.526, 5.833], [0.014, 1.929, 15.283], [6.107, 0.324, 10.707], [7.739, 5.509, 10.071], [3.028, 2.708, 6.104], [8.918, 8.86, 8.949], [9.08, 5.653, 9.171], [8.655, 2.882, 7.0], [9.173, 2.023, 9.413], [8.476, 9.467, 12.805], [3.788, 2.036, 17.735], [2.272, 1.867, 10.28], [8.965, 1.729, 10.986], [7.491, 9.409, 8.361], [9.236, 10.458, 5.274], [0.541, 7.594, 7.791], [2.071, 8.826, 10.912], [6.641, 9.567, 5.245], [3.904, 3.24, 8.452], [10.012, 4.357, 8.822], [6.521, 9.789, 9.563], [6.643, 8.289, 7.56], [3.676, 6.691, 9.668], [9.29, 1.346, 16.215], [7.001, 7.63, 11.484], [7.672, 0.173, 7.352], [1.336, 7.659, 11.777], [0.144, 10.117, 7.559], [0.609, 8.67, 5.39], [5.844, 3.1, 6.689], [0.024, 8.908, 8.639], [0.727, 7.261, 6.191], [7.322, 1.73, 5.165], [0.98, 6.184, 11.053], [4.661, 4.739, 14.828], [6.361, 5.244, 12.332], [1.306, 0.767, 5.634], [0.179, 10.134, 5.928], [7.037, 8.776, 12.644], [0.671, 2.4, 7.607], [0.707, 5.147, 12.211], [3.73, 6.478, 6.457], [7.495, 7.1, 5.431], [4.785, 1.141, 10.077], [7.357, 3.101, 6.072], [1.993, 5.037, 19.316], [6.88, 5.37, 16.666], [7.39, 7.177, 23.406], [3.64, 3.605, 19.224], [2.133, 10.338, 17.876], [8.537, 1.928, 23.834], [2.027, 5.301, 15.414], [8.864, 3.679, 22.021], [4.528, 5.228, 20.145], [9.616, 8.956, 20.206], [3.287, 5.424, 23.832], [0.89, 3.675, 21.829], [0.851, 8.927, 23.787], [2.784, 0.376, 19.896], [3.986, 8.855, 17.479], [8.539, 8.926, 23.835], [0.242, 3.661, 19.562], [6.138, 3.68, 21.822], [1.798, 1.91, 17.077], [5.508, 5.94, 18.227], [2.342, 7.094, 20.12], [7.39, 3.678, 23.408], [3.293, 8.931, 23.831], [6.097, 8.929, 23.776], [4.729, 8.93, 22.301], [2.331, 7.832, 16.656], [9.981, 8.928, 22.312], [3.292, 1.928, 23.83], [10.204, 0.696, 17.475], [3.609, 3.678, 22.014], [9.139, 2.76, 12.185], [9.951, 1.965, 20.265], [3.636, 4.812, 17.32], [3.613, 7.178, 22.021], [7.076, 1.81, 19.745], [4.729, 1.93, 22.301], [7.393, 0.176, 23.408], [0.848, 1.929, 23.789], [9.98, 1.929, 22.313], [2.142, 3.676, 23.411], [1.488, 5.813, 17.352], [8.223, 2.457, 16.626], [8.862, 7.181, 22.016], [6.092, 5.429, 23.778], [2.142, 7.178, 23.412], [6.139, 7.176, 21.82], [0.892, 7.181, 21.828], [10.071, 5.436, 20.287], [3.612, 0.18, 22.014], [4.351, 1.878, 20.209], [7.154, 10.404, 18.05], [2.147, 0.177, 23.413], [10.015, 5.861, 17.206], [7.204, 3.786, 19.897], [9.152, 8.526, 17.353], [1.897, 2.238, 19.328], [2.471, 9.007, 20.415], [0.845, 5.432, 23.78], [3.912, 7.288, 18.858], [8.535, 5.43, 23.831], [4.726, 5.427, 22.303], [5.614, 1.138, 18.418], [6.096, 1.931, 23.775], [5.711, 3.654, 18.562], [2.794, 2.84, 15.548], [0.569, 9.085, 17.06], [7.14, 5.905, 19.354], [8.865, 0.178, 22.022], [0.891, 0.177, 21.832], [6.14, 0.177, 21.822], [8.611, 4.454, 16.684], [9.976, 5.431, 22.307], [8.727, 4.685, 14.715], [2.793, 7.444, 14.134], [8.775, 0.306, 19.471], [4.504, 10.072, 19.122], [2.192, 10.179, 11.813], [8.834, 3.832, 18.755], [10.483, 3.676, 13.546], [8.549, 0.204, 15.335], [9.162, 7.106, 19.181], [4.784, 1.384, 14.364], [0.969, 7.43, 18.671], [0.832, 3.622, 17.498], [6.607, 5.693, 14.354], [5.064, 10.293, 16.506], [7.188, 9.149, 16.267], [10.092, 0.043, 13.667], [6.641, 8.062, 14.103], [5.615, 7.677, 17.076]]}, "structure_after_r2SCAN": {"cell_angstrom": [10.5, 10.5, 29.0], "elements": "O O O O Si O Si O O O O O Si O O Si Si Si O Si Si O O O Si O Si O O Si O O O Si O O O O O Si Si O O Si O O O O O Si Si O O O O O O Si Si O Si O O O Si Si O O Si O O Si O O Hf Hf O O O O O O O O O Hf Hf O Hf O Hf Hf Hf Hf O O Hf O Hf O O O O O O O O Hf Hf O Hf Hf Hf O O O Hf O O O O O O Hf O Hf O O O O O O Hf Hf O O O Hf O O O O Hf Hf O Tl Y O O O Y O Y Tl O O Y O Y Y O O", "tags": "101100001101111010111001000011101101111100010001011101000000111001010010112112121122211212111222212212111212222211222221211211111212212111122212111111111111111111", "positions_angstrom": [[3.433, 8.198, 10.253], [8.443, 6.073, 7.706], [0.296, 9.74, 15.051], [5.773, 9.96, 12.006], [9.724, 2.888, 8.188], [2.887, 0.908, 7.892], [4.263, 3.494, 6.86], [10.034, 6.24, 5.697], [1.046, 9.25, 9.773], [1.297, 1.88, 12.856], [4.219, 4.968, 6.193], [10.165, 6.538, 10.025], [3.488, 1.786, 9.178], [5.105, 6.142, 10.127], [2.346, 5.845, 10.185], [7.697, 0.242, 5.718], [1.411, 1.112, 11.457], [8.454, 5.959, 6.073], [7.356, 1.256, 10.968], [2.925, 4.812, 15.42], [6.496, 6.035, 10.985], [3.634, 6.554, 8.055], [2.22, 6.694, 5.891], [10.298, 0.678, 11.164], [1.938, 1.7, 6.806], [7.77, 4.581, 5.483], [6.352, 8.117, 5.977], [4.83, 7.526, 5.833], [-0.266, 2.159, 15.211], [6.055, 0.341, 10.65], [7.745, 5.496, 10.072], [3.028, 2.708, 6.104], [8.917, 8.873, 8.959], [9.076, 5.652, 9.158], [8.655, 2.882, 7.0], [9.154, 2.072, 9.433], [8.32, 9.484, 12.685], [3.306, 2.457, 17.465], [2.252, 1.865, 10.272], [8.926, 1.692, 10.969], [7.491, 9.409, 8.361], [9.236, 10.458, 5.274], [0.541, 7.594, 7.791], [2.075, 8.799, 10.902], [6.641, 9.567, 5.245], [3.904, 3.24, 8.452], [10.012, 4.357, 8.822], [6.503, 9.781, 9.546], [6.643, 8.289, 7.56], [3.659, 6.662, 9.656], [8.889, 1.656, 16.051], [6.857, 7.537, 11.543], [7.672, 0.173, 7.352], [1.327, 7.624, 11.753], [0.144, 10.117, 7.559], [0.609, 8.67, 5.39], [5.844, 3.1, 6.689], [0.024, 8.908, 8.639], [0.727, 7.261, 6.191], [7.322, 1.73, 5.165], [0.954, 6.176, 10.992], [4.227, 5.172, 14.589], [6.266, 5.082, 12.237], [1.306, 0.767, 5.634], [0.179, 10.134, 5.928], [6.876, 8.812, 12.564], [0.671, 2.4, 7.607], [0.606, 5.078, 12.065], [3.73, 6.478, 6.457], [7.495, 7.1, 5.431], [4.758, 1.161, 10.032], [7.357, 3.101, 6.072], [1.561, 5.491, 19.067], [6.542, 5.726, 16.419], [6.925, 7.624, 23.154], [3.183, 4.039, 18.958], [1.693, 10.768, 17.655], [8.073, 2.374, 23.582], [1.6, 5.77, 15.163], [8.399, 4.125, 21.769], [4.171, 5.576, 19.88], [9.145, 9.391, 19.963], [2.822, 5.87, 23.58], [0.425, 4.121, 21.576], [0.386, 9.373, 23.535], [2.358, 0.84, 19.625], [3.561, 9.285, 17.282], [8.074, 9.372, 23.582], [-0.22, 4.104, 19.325], [5.674, 4.126, 21.569], [1.317, 2.316, 16.841], [5.076, 6.35, 17.948], [1.858, 7.569, 19.88], [6.925, 4.124, 23.156], [2.828, 9.377, 23.578], [5.632, 9.375, 23.523], [4.264, 9.376, 22.049], [1.924, 8.217, 16.492], [9.516, 9.374, 22.06], [2.828, 2.374, 23.578], [9.731, 1.01, 17.346], [3.144, 4.124, 21.761], [9.098, 2.523, 12.336], [9.481, 2.406, 20.018], [3.176, 5.232, 17.057], [3.149, 7.625, 21.769], [6.586, 2.25, 19.516], [4.264, 2.376, 22.048], [6.928, 0.623, 23.155], [0.384, 2.376, 23.537], [9.516, 2.375, 22.061], [1.678, 4.123, 23.159], [1.086, 6.283, 17.109], [7.901, 2.832, 16.441], [8.397, 7.627, 21.764], [5.628, 5.875, 23.526], [1.678, 7.624, 23.16], [5.675, 7.623, 21.567], [0.427, 7.627, 21.575], [9.638, 5.893, 20.042], [3.148, 0.627, 21.762], [3.896, 2.341, 19.958], [6.708, 10.893, 17.753], [1.683, 0.624, 23.16], [9.617, 6.304, 17.012], [6.68, 4.226, 19.643], [8.659, 8.919, 17.134], [1.439, 2.691, 19.09], [2.027, 9.47, 20.152], [0.38, 5.878, 23.527], [3.468, 7.678, 18.665], [8.07, 5.877, 23.578], [4.262, 5.874, 22.051], [5.174, 1.618, 18.126], [5.632, 2.377, 23.522], [5.26, 4.03, 18.23], [2.261, 3.313, 15.274], [0.102, 9.478, 16.93], [6.667, 6.342, 19.099], [8.401, 0.624, 21.769], [0.426, 0.623, 21.58], [5.676, 0.623, 21.569], [8.299, 4.83, 16.492], [9.512, 5.877, 22.054], [8.546, 4.925, 14.54], [2.712, 7.928, 14.081], [8.274, 0.743, 19.26], [4.085, 10.538, 18.879], [2.208, 10.169, 11.771], [8.354, 4.287, 18.568], [10.344, 3.831, 13.55], [8.161, 0.562, 15.117], [8.675, 7.529, 18.937], [3.893, 1.731, 13.85], [0.494, 7.896, 18.445], [0.318, 4.025, 17.251], [6.309, 5.909, 14.158], [4.576, 10.651, 16.224], [6.738, 9.539, 16.022], [9.76, 0.302, 13.537], [6.393, 8.22, 14.032], [5.189, 8.092, 16.883]]}, "run_times": ["melt and quench of 2 cells with the learned potential PET-MAD, 64 runs (162 atoms): 1,993 to 5,493 s each on 4 vCPUs (AMD EPYC, Intel Xeon).", "r²SCAN relaxation, 126 runs (162 atoms): 98 to 1,571 s each on 16 vCPUs (AMD EPYC, Intel Xeon).", "HSE06 single point, 3 runs (162 atoms): 834 to 1,563 s each on 16 vCPUs (Intel Xeon)."]}